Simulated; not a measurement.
{"formula": "K2AmF6", "space_group": "Immm", "property": "relaxed structure and formation energy", "method": {"name": "r²SCAN", "program": "dft", "known_error": "On compounds of Pa to Cm in our tests, with or without rVV10, it missed over 50 measured formation enthalpies by 0.07 to 0.08 eV per atom and 147 volumes by 2.2% on average."}, "notes": ["DFT took every step of the relaxation. No distortion of lower symmetry was looked for, except any that an order of spins or orbitals brings, so the crystal may be unstable against one.", "The values with spin–orbit coupling rest on a further run, with no atom moved and the spins started along c. All the others leave it out. With Pa to Cm we haven't tested the coupling's effect on the formation energy against measurement, and it can differ much between functionals and between programs.", "The hull is built from a list of measured and predicted phases of these elements, in the same method. Most of those were relaxed by a learned potential and then loosely by DFT, which in a few left the potential's cell as it was.", "In our tests the cohesive energies of Th to Cm missed by up to 1 eV per atom.", "The density takes Am's mass number as 243.", "A label such as F1 counts that element's sites, in the structure's order.", "The formation energy is relative to bcc K, distorted double hcp Am (antiferromagnetic in r²SCAN, unlike the real metal) and F₂ molecules.", "Nearly all the compounds of Am from which the hull is built are copies of like elements' compounds, so a missing competing phase is likelier than usual.", "A partly filled 5f shell has several states in r²SCAN, and a calculation can end in one that is up to 0.1 eV per atom above the lowest, with another gap and another ranking of the magnetic orders. In our tests against measurement, r²SCAN bound trivalent americium too weakly, by about 0.8 eV for each Am atom, and tetravalent by 0.4. So it can make americium divalent where it really isn't.", "The moments on americium are the spins alone, without the orbital moment, which opposes the spin and is usually as large or larger. The real moments on americium, and their order, may be quite different, or they may vanish.", "Americium has no stable isotope, so this crystal is radioactive.", "Its gap is called direct or indirect in the zone of the magnetic cell, which is twice as large as the crystal's primitive cell and folds its bands. r²SCAN puts the filled 5f levels of americium too high and the empty ones too low, so the real gap may be much wider than r²SCAN's, as it was by 1.5 to 2 eV in our tests of three dioxides.", "With spin–orbit coupling a gap in r²SCAN is usually too narrow, so it needn't be nearer the real one than the gap without.", "r²SCAN can choose the wrong magnetic order, or give one to a crystal that really has none."], "structure": {"cell": {"a": 4.078, "b": 6.087, "c": 12.131}, "sites": [["K", "4i", 0, 0, 0.3345], ["Am", "2a", 0, 0, 0], ["F", "4h", 0, 0.2981, 0.5], ["F", "8l", 0, 0.2218, 0.1398]], "relaxed_in": "r²SCAN", "before_relaxation": {"source": "a guess, made by putting other elements into another crystal's structure, with its cell estimated from like compounds, by learned potentials and a fit to DFT's volumes", "left_out_as_compressed": true, "compared_with": "the relaxed cell, which is over 3% larger"}}, "values": {"formation_energy_eV_per_atom": -3.422, "energy_above_hull_meV_per_atom": 0, "cohesive_energy_eV_per_atom": 4.45, "band_gap_eV": 1.26, "gap_is_direct": true, "least_direct_gap_eV": 1.26, "density_g_per_cm3": 4.8, "volume_Å3_per_atom": 16.73, "magnetic_order": "antiferromagnetic", "kind_of_order_is_decided_in_this_method": true, "net_moment_μB_per_formula_unit": 0.0, "formation_energy_with_spin_orbit_eV_per_atom": -3.463, "band_gap_with_spin_orbit_eV": 0.95, "dimensions_of_bonding": 3, "is_polar": false, "nearest_neighbours_Å": {"Am–F": 2.17, "K–F": 2.67}, "neighbours": {"K": "8 F (4 at 2.67, 2 at 2.71 and 2 at 2.72 Å) [distorted KF₈ cube]", "Am": "8 F (4 at 2.17 and 4 at 2.38 Å) [AmF₈ cube]", "F1": "2 Am at 2.38 Å (118° apart) and 2 K at 2.71 Å", "F2": "1 Am at 2.17 Å and 3 K (2 at 2.67 and 1 at 2.72 Å)"}, "lowest_mixture_of_other_formulas": [{"formula": "K3AmF7", "space_group": "Cm", "share_of_atoms": 0.733, "formation_energy_eV_per_atom": -3.315, "structure_is_by_analogy": true}, {"formula": "KAm2F9", "space_group": "Pnma", "share_of_atoms": 0.267, "formation_energy_eV_per_atom": -3.492, "structure_is_by_analogy": true}], "energy_above_that_mixture_meV_per_atom": -59}, "notes_on_the_results": {"notes": ["Through its 8 F, Am shares edges with 2 Am. That count leaves out K.", "Another structure of this formula, one built by analogy with a form of K₂TbF₆, in space group C2/c, lies 37 meV per atom above the crystal.", "The relaxed crystal is itself among the listed phases, one built by analogy with a form of K₂UF₆."]}, "run_times": {"relaxation_and_ground_state": ["r²SCAN single point, 11 runs (spin-polarised): from 11 s (9 atoms, 48 k-points, light settings) to 32 s (9 atoms, 288 k-points) on 4 vCPUs, summing to 3.4 min.", "r²SCAN single point (18 atoms, 144 k-points, spin-polarised): 12 s on 16 vCPUs (AMD EPYC).", "r²SCAN relaxation (9 atoms, 128 k-points, spin-polarised, 9 steps): 44 s on 16 vCPUs (Intel Xeon).", "r²SCAN single point with band energies, 3 runs (18 atoms, spin-polarised): from 12 s (144 k-points, bands at 21 k-points) to 30 s (144 k-points, bands at 86 k-points) on 16 vCPUs, summing to 56 s.", "r²SCAN+SOC single point with band energies, 2 runs (18 atoms, 30 k-points): 46 s (bands at 11 k-points) and 3.0 min (with a search for the band edges over many further k-points) on 16 vCPUs (AMD EPYC).", "Together these used 1.7 vCPU-hours."]}}